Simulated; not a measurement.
{"property": "hyperfine couplings of a paramagnetic defect, as ESR and ENDOR would see them", "host": "hexagonal La₂O₃", "formula": "La2O3", "defect": "Si on a site of La", "symbol": "Si_La", "charge": 0, "spin_S": "1/2", "method": "Every coupling is calculated by DFT, and not measured, in the plane-wave PAW program VASP 6.6.1 (a patched build), with the tensors as in Szász, Hornos, Marsman and Gali (Phys. Rev. B 88, 075202). Each is under its method's name: the screened hybrid HSE06; DD-PBE0, an unscreened hybrid with a share of 1/ε∞ = 0.225 of exact exchange (with ε∞ from r²SCAN in our DFT code); the meta-GGA r²SCAN; or the GGA PBEsol. With less exact exchange a trapped carrier tends to spread further. The cell has 120 sites, on r²SCAN's lattice from our DFT code, with the Γ point alone, a cutoff of 400 eV and the PAW files La_GW, O and Si_GW. The starting structure and the spin came from an earlier search over sites, shapes and spins, in r²SCAN and HSE06 in our DFT code. HSE06 relaxed it at that spin, aiming at forces under 0.05 eV/Å. Each method was then made self-consistent at that one structure and spin, from HSE06's orbitals. The contact term includes VASP's perturbative term for the core's polarisation at O, which VASP finds with a GGA's potential in every method. It leaves out the frozen core's polarisation at La and Si. No quadrupole coupling is given for La, as the field gradient there depends too much on the PAW file or on spin–orbit coupling. The calculation is scalar-relativistic, with no spin–orbit coupling, and so has no g shift and no orbital term. It has no vibrations either. Nuclear spins, moments and abundances are from EasySpin's table, after Stone (IAEA INDC(NDS)-0658 and 0650).", "lab_check": "Couplings of a host's own d metal, or of a guest like it, with spin in its d shell are hardly checked, and may be as poor as those of other transition metals. For transition-metal guests' own nuclei, the method missed its check against 28 measured couplings: HSE06's median error in a coupling's size was 39%, with 8 within 30%. DD-PBE0's was 39%, r²SCAN's 51% and PBEsol's 48%. Even the 16 d³ and d⁵ ions of V to Fe, which have little orbital moment, were all too small in size in HSE06, by 30 to 57%. The 5 d⁷ and d⁸ ions of Co, Ni and Cu, whose orbital term is left out, were all too large, by 15 to 216%. For nuclei other than transition-metal guests' own, the method passed its check against 73 measured couplings of 45 centres: HSE06's median error in a coupling's size was 7%, with 65 within 30%. DD-PBE0's was 7%, r²SCAN's 10% and PBEsol's 19%. HSE06's median error in 16 measured quadrupole couplings' sizes was 8%, and 58 of 71 centres had the point group of their source's model. Signs weren't checked, and many of the measured values were read from abstracts or from others' tables. Another 8 measured centres have no finished calculation.", "known_error": "In tests in HSE06 on a few centres, the largest coupling of the atom with the most spin changed by up to 7% in a cell twice as large (5 centres, in SiC, AlN, Si₃N₄ and HfO₂), by up to 3% with a higher cutoff and finer grids (9 centres), and by under 1% when relaxed further (10). In the first two of those tests, weaker couplings changed by up to 11% and 6%. All of those were at the Γ point. For five more centres in smaller cells of InGaZnO₄, In₂O₃ and ZnO, three of them at a mean-value point, the higher cutoff and finer grids changed none by over 4%. In narrower gaps the spin reaches further, and the errors are larger: for Se⁺ in Si, in PBEsol, 512 sites on a mesh changed the nearest Si's coupling by about 20%, and a weaker one by over a factor of two. Each PAW file was tested on a few small radicals or free ions, against all-electron X2C in PySCF in the same functional, with the coupling's operator by our own code. Each isotope below has VASP's error in a for the worst test with s-like spin, and for the worst with pure p or d spin, whose a comes from polarisation alone, where there was such a test. Those errors are percentages of the all-electron HSE06 value, and a positive one lies on the side away from zero. With p or d spin, much of r²SCAN's and PBEsol's difference from HSE06 in a is this error in the core's treatment, so b and the atoms' spins compare the functionals more fairly. The field gradients weren't tested in that way. Quadrupole couplings of B, Zn, Ga, Ge and In may be somewhat off. Searching 61 defects again, with three times the random moves, found a lower state at 7 of their 183 stable charges (4%).", "definitions": "Couplings are for H = S·A·I, with the state's whole spin S, and include the sign of the isotope's magnetic moment. The isotropic part a is the contact term. The axial part b is half of the dipolar principal value of largest size, so an axial tensor has a + 2b along its axis and a − b across it. At g = 2, 28.0 MHz splits a line by 1 mT. Vzz is the electric field gradient's principal value of largest size, and η is |Vxx − Vyy|/|Vzz|. In the methods other than HSE06, b and Vzz are from the principal values whose axes lie nearest to HSE06's. An atom's spin is the net spin, in electrons, of all the space that is nearer to it than to any other atom, so a vacancy's is shared among its neighbours. The parts by angular momentum are those within its PAW sphere, which misses much of a diffuse orbital and can take in some of a neighbour's. Places are in Å from the defect's middle. They and the axes are in the Cartesian frame of the primitive cell below. A small v is a vacancy.", "notes": ["In the search this charge was never the lowest, at any Fermi level in the gap, so it would be seen only out of equilibrium, as after light or irradiation.", "In HSE06 21% of the net spin lies on the half of the cell's atoms that are furthest from the defect and from its main spins, so its couplings probably depend on the cell's size.", "Spin lies in the d shell of La. Except in high-spin d⁵ and octahedral d³, the missing orbital term can change its couplings by up to a factor of three, or even their sign."], "structure_in_HSE06": {"in_words": "One Si lies 0.94 Å from a 7-fold site of La, with 4 O at 1.65 to 1.68 Å.", "atoms_as_element_x_y_z_spin": ["Si 0.00 0.00 0.00 0.00", "O -1.40 0.80 0.32 0.00", "O 1.40 0.80 0.32 0.00", "O 0.00 -1.61 0.35 0.04", "O 0.00 -0.04 -1.68 0.00", "La -2.01 1.13 -2.33 0.00", "La 2.02 1.13 -2.33 0.00", "La 0.00 -2.42 -2.24 0.12", "O 0.00 2.66 2.52 0.00", "O 2.29 -1.33 2.54 0.00", "O -2.29 -1.33 2.55 0.00"]}, "spin_on_all_atoms_by_element": {"HSE06": {"La": 0.54, "O": 0.46, "Si": 0.0}, "DD-PBE0": {"La": 0.54, "O": 0.45, "Si": 0.0}, "r²SCAN": {"La": 0.56, "O": 0.43, "Si": 0.0}, "PBEsol": {"La": 0.58, "O": 0.42, "Si": 0.0}}, "isotopes": {"²⁹Si": {"I": "1/2", "γ/2π_MHz/T": -8.465, "natural_abundance_percent": 4.6832, "tests_on_radicals": {"with s-like spin": {"all_electron_a_in_HSE06_MHz": -416, "VASP's_error_percent": {"HSE06": 1, "r²SCAN": -5, "PBEsol": 2}}, "with pure p spin": {"all_electron_a_in_HSE06_MHz": -145, "VASP's_error_percent": {"HSE06": 3, "r²SCAN": -15, "PBEsol": 8}}, "VASP's_error_in_b_in_HSE06_percent": -1}}, "¹³⁹La": {"I": "7/2", "γ/2π_MHz/T": 6.061, "Q_barn": 0.2, "natural_abundance_percent": 99.91, "tests_on_radicals": {"with pure d spin": "none", "with s-like spin": {"all_electron_a_in_HSE06_MHz": 2920, "VASP's_error_percent": {"HSE06": -8, "r²SCAN": -11, "PBEsol": -17}}, "VASP's_error_in_b_in_HSE06_percent": -2}}, "¹⁷O": {"I": "5/2", "γ/2π_MHz/T": -5.774, "Q_barn": -0.0256, "natural_abundance_percent": 0.038, "tests_on_radicals": {"with s-like spin": {"all_electron_a_in_HSE06_MHz": -275, "VASP's_error_percent": {"HSE06": 3, "r²SCAN": 15, "PBEsol": 6}}, "with pure p spin": {"all_electron_a_in_HSE06_MHz": -58.8, "VASP's_error_percent": {"HSE06": 5, "r²SCAN": 69, "PBEsol": 19}}, "VASP's_error_in_b_in_HSE06_percent": 2}}}, "about_the_shells": "No symmetry was imposed on the runs. The approximate point group has those of the crystal's operations that keep the nearby atoms within 0.07 Å (0.2 Å in a flexible network, if its bonds match), and the main spins and their couplings within 15%, in HSE06 or on a mesh if one was run. Spins and tensors are averaged over it, since the supercell and its k-point often have less symmetry than the defect. Where they split like nuclei by more than that, the group found is too low. A shell is the nuclei of one element that lie about as far from the defect's middle and whose principal values match within about 5% of the largest, by symmetry or by chance. Its values are their mean, and its place, neighbours and axis are those of one of them. Only the defect's own atoms, those with the most spin and the most strongly coupled are given, and none that lies nearly as close to the defect's image in the next cell. The values are for one frozen structure, whose spin can be gathered on fewer atoms than ESR finds. A real centre that hops or tunnels between like distortions shows their average, and one on another of the host's sites may differ.", "approximate_point_group": "Cs", "shells": [{"nucleus": "²⁹Si", "count": 1, "role": "the defect's own", "place_Å": "0.00 0.00 0.00", "from_the_nearest_atom_with_the_most_spin_Å": 3.95, "neighbours": "4 O at 1.65 to 1.68 Å", "spin_on_each_atom": {"HSE06": 0.004, "DD-PBE0": 0.004, "r²SCAN": 0.004, "PBEsol": 0.004}, "spin_in_its_sphere_in_HSE06": {"s": 0.002, "p": 0.001, "d": 0.001}, "isotropic_a_MHz": {"HSE06": -16.7, "DD-PBE0": -16.7, "r²SCAN": -15.2, "PBEsol": -16.3}, "axial_b_MHz": {"HSE06": -0.36, "DD-PBE0": -0.36, "r²SCAN": -0.37, "PBEsol": -0.24}, "principal_values_in_HSE06_MHz": [-17.4, -16.5, -16.2], "axis_of_b_in_HSE06": "0.00 0.89 -0.46"}, {"nucleus": "¹³⁹La", "count": 1, "place_Å": "0.00 -2.42 -2.24", "from_the_nearest_atom_with_the_most_spin_Å": 3.8, "neighbours": "7 O at 2.33 to 2.84 Å", "spin_on_each_atom": {"HSE06": 0.116, "DD-PBE0": 0.115, "r²SCAN": 0.112, "PBEsol": 0.108}, "spin_in_its_sphere_in_HSE06": {"s": 0.002, "p": 0.004, "d": 0.05, "f": 0.008}, "isotropic_a_MHz": {"HSE06": 61.2, "DD-PBE0": 60.6, "r²SCAN": 58.4, "PBEsol": 62.4}, "axial_b_MHz": {"HSE06": 4.76, "DD-PBE0": 5.09, "r²SCAN": 4.59, "PBEsol": 5.66}, "principal_values_in_HSE06_MHz": [70.7, 59.3, 53.5], "axis_of_b_in_HSE06": "0.00 0.80 -0.59"}, {"nucleus": "¹³⁹La", "count": 2, "role": "the one with the most spin in HSE06", "place_Å": "1.92 -3.34 0.90", "neighbours": "7 O at 2.39 to 2.85 Å", "spin_on_each_atom": {"HSE06": 0.127, "DD-PBE0": 0.127, "r²SCAN": 0.128, "PBEsol": 0.12}, "spin_in_its_sphere_in_HSE06": {"s": 0.001, "p": 0.006, "d": 0.048, "f": 0.011}, "isotropic_a_MHz": {"HSE06": 32.5, "DD-PBE0": 31.7, "r²SCAN": 38.3, "PBEsol": 34.5}, "axial_b_MHz": {"HSE06": 10.5, "DD-PBE0": 10.8, "r²SCAN": 10.0, "PBEsol": 10.2}, "principal_values_in_HSE06_MHz": [53.4, 22.6, 21.4], "axis_of_b_in_HSE06": "0.84 0.32 0.44"}, {"nucleus": "¹³⁹La", "count": 2, "place_Å": "-3.98 -2.25 -2.17", "from_the_nearest_atom_with_the_most_spin_Å": 3.86, "neighbours": "7 O at 2.33 to 2.76 Å", "spin_on_each_atom": {"HSE06": 0.005, "DD-PBE0": 0.005, "r²SCAN": 0.007, "PBEsol": 0.008}, "spin_in_its_sphere_in_HSE06": {"d": 0.003, "f": 0.002}, "isotropic_a_MHz": {"HSE06": 23.7, "DD-PBE0": 23.9, "r²SCAN": 21.8, "PBEsol": 24.8}, "axial_b_MHz": {"HSE06": -0.38, "DD-PBE0": -0.38, "r²SCAN": -0.4, "PBEsol": -0.38}, "principal_values_in_HSE06_MHz": [24.3, 23.9, 22.9], "axis_of_b_in_HSE06": "-0.34 0.09 0.94"}, {"nucleus": "¹³⁹La", "count": 2, "place_Å": "-3.96 -6.84 0.94", "from_the_nearest_atom_with_the_most_spin_Å": 4.06, "neighbours": "7 O at 2.35 to 2.76 Å", "spin_on_each_atom": {"HSE06": 0.003, "DD-PBE0": 0.003, "r²SCAN": 0.004, "PBEsol": 0.005}, "spin_in_its_sphere_in_HSE06": {"d": 0.002, "f": 0.001}, "isotropic_a_MHz": {"HSE06": 12.9, "DD-PBE0": 13.1, "r²SCAN": 12.4, "PBEsol": 14.4}, "axial_b_MHz": {"HSE06": -0.23, "DD-PBE0": -0.23, "r²SCAN": -0.23, "PBEsol": -0.23}, "principal_values_in_HSE06_MHz": [13.3, 12.9, 12.4]}, {"nucleus": "¹³⁹La", "count": 1, "place_Å": "0.00 4.51 -2.16", "from_the_nearest_atom_with_the_most_spin_Å": 8.64, "neighbours": "7 O at 2.35 to 2.74 Å", "spin_on_each_atom": {"HSE06": 0.003, "DD-PBE0": 0.003, "r²SCAN": 0.004, "PBEsol": 0.005}, "spin_in_its_sphere_in_HSE06": {"d": 0.001, "f": 0.001}, "isotropic_a_MHz": {"HSE06": 12.5, "DD-PBE0": 12.7, "r²SCAN": 12.0, "PBEsol": 14.2}, "axial_b_MHz": {"HSE06": -0.25, "DD-PBE0": -0.25, "r²SCAN": -0.3, "PBEsol": -0.31}, "principal_values_in_HSE06_MHz": [12.9, 12.5, 12.0], "axis_of_b_in_HSE06": "0.00 -0.39 0.92"}, {"nucleus": "¹³⁹La", "count": 1, "place_Å": "0.00 -6.76 0.89", "from_the_nearest_atom_with_the_most_spin_Å": 3.92, "neighbours": "7 O at 2.37 to 2.84 Å", "spin_on_each_atom": {"HSE06": 0.044, "DD-PBE0": 0.045, "r²SCAN": 0.047, "PBEsol": 0.05}, "spin_in_its_sphere_in_HSE06": {"p": 0.001, "d": 0.018, "f": 0.006}, "isotropic_a_MHz": {"HSE06": -8.9, "DD-PBE0": -8.88, "r²SCAN": -8.89, "PBEsol": -2.64}, "axial_b_MHz": {"HSE06": 2.76, "DD-PBE0": 2.89, "r²SCAN": 2.92, "PBEsol": 3.24}, "principal_values_in_HSE06_MHz": [-12.3, -11.0, -3.38], "axis_of_b_in_HSE06": "0.00 0.91 -0.41"}, {"nucleus": "¹⁷O", "count": 2, "place_Å": "2.02 -3.34 -1.54", "from_the_nearest_atom_with_the_most_spin_Å": 2.44, "neighbours": "4 La at 2.33 to 2.44 Å", "spin_on_each_atom": {"HSE06": 0.08, "DD-PBE0": 0.08, "r²SCAN": 0.074, "PBEsol": 0.068}, "spin_in_its_sphere_in_HSE06": {"p": 0.016}, "isotropic_a_MHz": {"HSE06": -2.52, "DD-PBE0": -2.38, "r²SCAN": -4.56, "PBEsol": -0.22}, "core's_part_of_a_in_HSE06_MHz": 2.98, "axial_b_MHz": {"HSE06": -4.22, "DD-PBE0": -4.23, "r²SCAN": -4.2, "PBEsol": -3.22}, "principal_values_in_HSE06_MHz": [-11.0, 1.81, 1.58], "axis_of_b_in_HSE06": "0.80 0.49 -0.35", "quadrupole_coupling_eQVzz/h_MHz": {"HSE06": 1.01, "DD-PBE0": 1.01, "r²SCAN": 0.94, "PBEsol": 0.86}, "η_in_HSE06": 0.83}], "agreement_between_methods": {"about": "Each is against HSE06. The overlap is 1 − Σ|s − s′|/Σ(|s| + |s′|) over all atoms, and is 1 where their spins are the same. The counts and the mean are over the shells above that have a principal value of 5 MHz or more in HSE06, and the mean is of the changes' sizes, in the principal value whose axis lies nearest to that of HSE06's largest. DD-PBE0 has nearly HSE06's share of exact exchange in this host, so their agreement is little test.", "DD-PBE0": {"overlap_of_the_atoms'_spins": 1.0, "shells_with_the_same_sign_of_a": "8 of 8", "same_strongest_shell": true, "mean_change_in_the_largest_principal_value_percent": 1}, "r²SCAN": {"overlap_of_the_atoms'_spins": 0.97, "shells_with_the_same_sign_of_a": "8 of 8", "same_strongest_shell": true, "mean_change_in_the_largest_principal_value_percent": 7}, "PBEsol": {"overlap_of_the_atoms'_spins": 0.92, "shells_with_the_same_sign_of_a": "8 of 8", "same_strongest_shell": true, "mean_change_in_the_largest_principal_value_percent": 16}}, "host_crystal": {"space_group": "P-3m1", "primitive_cell_Å": ["3.9352 0.0000 0.0000", "-1.9676 3.4080 0.0000", "0.0000 0.0000 6.1270"], "supercell_matrix": [[2, 4, 0], [2, -2, 0], [-1, -2, -2]], "nearest_image_Å": 13.6}, "run_times": ["a rough start in PBEsol or PBEsol+U, an HSE06 relaxation, and the couplings in HSE06 and then in the three other methods, in VASP (120 atoms): 11,449 s on 16 vCPUs (Intel Xeon)."]}